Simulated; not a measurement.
{"formula": "Ba3La3MgTe8", "space_group": "R-3m", "property": "orbital make-up of the electronic states", "method": {"name": "r²SCAN+rVV10, with Löwdin's projections of the states", "program": "our DFT code", "known_error": "In our tests on 61 crystals, our DFT code and VASP agreed within 0.05 eV on a centre and 1 point on a share nine times in ten, but another choice of orbitals often changes a share by 10 to 60% of itself, and typically moves a centre by 0.1 eV, or by 0.3 for an early metal's d and 0.7 for a metal's p."}, "notes": ["Our DFT code projects the states on free atoms' orbitals, made orthogonal by Löwdin's method, and our own script averages over energy, so counts and shares are approximate.", "A shell's centre is the mean energy of the middle 80% of its filled states, over all its element's atoms, and its marks are the means around their 10% and 90% points. Its count includes its share of the bonds, so a formally empty shell has one too.", "Energies are from the Fermi level, and states are counted down to −12 eV, or −17 for Ba 5p, La 5d, Te 5s and Te 5p. A shell may have gaps between its marks, so its centre is a mean and needn't be a level. Weight in a distant band can pull a mark far out, and the centre too.", "Densities of states are of both spins, and are converged to about 5%, except beside narrow peaks and in dips. Those at the Fermi level are averaged over about 0.1 eV, so beside a steep edge they take in its tail.", "The rest of the states lies in shells that aren't named, such as most elements' outer s, or in no orbital, as between the atoms. Most metals' empty p shells aren't projected on, so their neighbours' counts and shares take in part of that weight.", "The empty d shell of Ba is projected on for the shares, and not for the counts.", "The d shells of Ba and La are wide enough to take in part of the neighbours' states, so their weight in the filled states and at the Fermi level can be too high.", "The f shell of La is empty in the free atom, so its count is mixed in from other states, and its weight in the filled states and at the Fermi level depends much on the projection.", "These states are calculated without spin–orbit coupling, which would split Ba 5p and Te 5p."], "structure": {"cell": {"a": 9.252, "c": 23.919}, "sites": [["Ba", "9d", 0.5, 0, 0.5], ["La", "9e", 0.5, 0, 0], ["Mg", "3a", 0, 0, 0], ["Te", "6c", 0, 0, 0.2564], ["Te", "18h", 0.1604, 0.8396, 0.0725]], "relaxed_in": "r²SCAN+rVV10", "starting_structure": "a calculated one from the Alexandria database"}, "values": {"filled_shells": {"Ba 5p": {"electrons_per_atom": 6.0, "centre_eV": -14.47, "lower_mark_eV": -14.7, "upper_mark_eV": -13.9}, "La 5d": {"electrons_per_atom": 1.9, "centre_eV": null, "lower_mark_eV": null, "upper_mark_eV": -1.1}, "La 4f": {"electrons_per_atom": 0.2, "centre_eV": -2.58, "lower_mark_eV": -4.7, "upper_mark_eV": -1.7}, "Te 5s": {"electrons_per_atom": 1.8, "centre_eV": -11.42, "lower_mark_eV": -12.2, "upper_mark_eV": -11.1}, "Te 5p": {"electrons_per_atom": 4.9, "centre_eV": -3.11, "lower_mark_eV": -4.2, "upper_mark_eV": -2.1}}, "states_at_the_fermi_level_per_eV_per_atom": 0.27, "mean_states_per_eV_per_atom_in_ranges_from_the_fermi_level": {"−1.5 to 0 eV": 0.044, "−0.3 to 0 eV": 0.21, "0 to 0.3 eV": 0.36, "0 to 1.5 eV": 1.95}, "shares_at_the_fermi_level_percent": {"La 5d": 53, "Ba 5d": 34, "Te 5p": 5, "La 4f": 4, "the rest": 5}, "states_at_the_fermi_level_per_eV_per_atom_of_its_element": {"Ba 5d": 0.46, "La 5d": 0.72, "La 4f": 0.056, "Te 5s": 0.001, "Te 5p": 0.023}}, "ground_state": {"method": "r²SCAN+rVV10", "program": "our DFT code", "energy_above_hull_meV_per_atom": 82, "magnetic_order": "none"}, "notes_on_the_results": {"notes": ["Part of La 5d lies far down, among the s bands, which pull its lower mark down to −9.6 eV, and can pull its centre too, which comes out at −3.68 eV, so neither is given as a value.", "Within 1.5 eV of the Fermi level the density of states, per eV and atom and averaged over about 0.1 eV, is highest (7.24) at +1.35 eV. Unaveraged, it is under 0.002, as in a gap or a very light band, from about −1.69 to −0.44 eV.", "The remaining notes are on the crystal's structure and ground state.", "The ground state's Fermi level lies about 0.4 eV above a gap of about 1.3 eV, with 1 electron between them for every 15 atoms."]}, "run_times": {"this_property": ["Our DFT code, r²SCAN+rVV10 single point with density of states, 2 runs (15 atoms, 5×5×5 k-mesh, 9×9×9 k-mesh for the density of states): 76 to 93 s each on 16 vCPUs (Intel Xeon).", "Of these, the runs added for the analysis of the shells (methods run: r²SCAN+rVV10) used 25 vCPU-minutes.", "Of these, the runs added for the analysis of the Fermi level (methods run: r²SCAN+rVV10) used 20 vCPU-minutes.", "A calculation may also rest on runs that weren't added for it."]}}